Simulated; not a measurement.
{"material": "amorphous Si₈₉Zr₁₁ oxynitride with 45% N", "family": "silicate glasses and oxynitrides", "design": {"base": "Si", "second": "Zr", "second_percent": 11, "third": null, "third_percent": 0, "fourth": null, "fourth_percent": 0, "nitrogen": 45}, "nominal_atomic_percent": {"N": 27.91, "O": 34.11, "Si": 33.81, "Zr": 4.18}, "method": "One cell of this glass, which learned potentials quenched from the melt and DFT then relaxed. One cell's values scatter about the glass's. Springs kept the hot anions from pairing. So fast a quench leaves more disorder than a real glass has, and the composition may really crystallise or unmix. VASP then calculated the cells in r²SCAN+rVV10 at one k-point, without spin. A cell counts as relaxed if no force is over 0.15 eV/Å. A learned potential proposes how the ions follow a strain or a field, and directions in which it slides are pinned. That can leave one cell's modulus a fifth too high. The moduli are Voigt's averages, an upper bound. Neighbours are counted within 1.32 times the cation's usual distance to its three nearest anions, and their means are over the cations. The mean bond length averages each kind of bond's median. The formation energy is from the elements' crystals and molecules, whose runs had their own cutoff and k-meshes, with no correction. The electrons' responses are plain r²SCAN's. The spectrum is of independent electrons on a finer mesh, with the empty bands raised by HSE06's shift. Tauc's line is fitted where α is 30,000 to 200,000 per cm, and no gap is given where it ends well below the cells' lowest transitions. The index is at 633 nm, from ε∞ in a finite field, with that spectrum's dispersion.", "check_against_measurements": {"summary": "Against measurements on dense films and bulk glasses of oxides and oxynitrides, this method's mean error, and its root-mean-square error in a change, were: density 1% low and 5% (45 cases); Young's modulus 18% low and 21% (29 cases); index 1% high and 3% (34 cases); dielectric constant κ 3% low and 37% (76 cases); Tauc gap 13% low and 23% (31 cases, and 1 with no value). Over amorphous materials of all sorts, they were 1% high and 2% for 50 bond lengths, and 1% high and 13% for 53 coordination numbers. No formation energy or thermal conductivity was compared.", "properties": {"density": {"bar": "met", "least_change_taken_as_resolved": "12%"}, "Young's modulus": {"bar": "missed, with an error in a change of 21% (23% among films), against a bar of 11% and 64% for predicting no change", "least_change_taken_as_resolved": "26%"}, "refractive index": {"bar": "missed, with an error in a change of 4.1% among films, against a bar of 3.5% and 19% for predicting no change", "least_change_taken_as_resolved": "7%"}, "dielectric constant κ": {"bar": "missed, with an error in a change of 37% (45% among films), against a bar of 15% and 90% for predicting no change", "least_change_taken_as_resolved": "57%"}, "Tauc gap": {"bar": "missed, with an error in a change of 23%, against a bar of 9% and 39% for predicting no change", "least_change_taken_as_resolved": "26%"}, "mean bond length": {"bar": "missed, with an error in a change of 2.7% among films, against a bar of 2% and 22% for predicting no change", "least_change_taken_as_resolved": "4%"}, "mean coordination number": {"bar": "missed, with an error in a change of 13% (15% among films), against a bar of 10% and 69% for predicting no change", "least_change_taken_as_resolved": "17%"}}}, "atoms_in_the_cell": {"N": 28, "O": 34, "Si": 33, "Zr": 5}, "density_g_per_cm3": 3.215, "youngs_modulus_gpa": 158.074, "mean_coordination": 4.263, "mean_bond_length_angstrom": 1.775, "formation_energy_ev_per_atom": -2.107, "static_dielectric_constant": 8.193, "refractive_index": 1.868, "tauc_gap_ev": 4.091, "bulk_modulus_gpa": 106.288, "shear_modulus_gpa": 63.122, "electronic_dielectric_constant": 3.394, "hse06_gap_between_levels_at_gamma_ev": 3.343, "failures": [], "structure_from_the_learned_potential": {"cubic_cell_side_angstrom": 10.643, "positions_angstrom": {"N": [[0.606, 6.229, 3.563], [7.037, 3.435, 1.358], [5.089, 8.175, 1.084], [6.777, 6.049, 10.386], [9.473, 2.124, 0.973], [4.679, 5.03, 1.217], [4.428, 0.692, 5.941], [2.3, 9.582, 5.623], [6.814, 0.103, 7.649], [1.909, 1.811, 5.675], [8.387, 3.107, 9.214], [5.817, 4.076, 8.766], [0.153, 1.498, 9.509], [5.017, 1.509, 8.625], [1.18, 8.97, 3.041], [0.103, 3.925, 7.81], [9.529, 6.959, 8.578], [10.495, 0.243, 4.635], [7.084, 6.22, 2.249], [10.244, 8.411, 5.111], [4.185, 3.094, 4.865], [8.189, 4.903, 7.044], [0.603, 9.293, 9.371], [1.972, 7.499, 7.558], [9.418, 9.861, 7.943], [1.595, 6.722, 10.069], [6.47, 2.742, 6.56], [6.601, 4.272, 4.097]], "O": [[3.429, 3.421, 10.054], [10.022, 4.417, 2.358], [2.1, 4.345, 1.656], [3.899, 2.478, 1.785], [2.401, 6.906, 1.939], [7.871, 8.069, 6.819], [10.129, 7.575, 1.328], [0.045, 4.438, 10.207], [5.925, 1.673, 3.548], [10.367, 10.26, 1.048], [8.415, 2.372, 3.393], [7.12, 1.119, 10.462], [2.002, 4.469, 5.416], [10.438, 5.823, 6.111], [0.44, 2.389, 3.216], [8.954, 9.286, 2.936], [8.668, 6.205, 4.389], [3.389, 0.703, 3.392], [6.416, 6.584, 7.784], [2.729, 7.266, 4.705], [3.274, 8.741, 9.883], [10.072, 3.21, 5.341], [8.42, 8.71, 10.233], [3.905, 0.054, 0.884], [1.989, 0.245, 7.845], [1.63, 1.274, 1.203], [10.346, 1.291, 7.059], [5.026, 5.174, 6.198], [7.964, 10.142, 5.397], [3.376, 3.347, 7.5], [4.245, 6.228, 9.168], [6.31, 6.906, 4.882], [4.439, 7.867, 6.506], [5.717, 9.736, 9.824]], "Si": [[1.834, 7.394, 3.35], [2.823, 8.018, 6.183], [7.961, 2.476, 0.163], [5.625, 3.839, 5.445], [0.917, 9.541, 4.656], [0.174, 1.671, 5.581], [9.221, 9.711, 4.51], [7.164, 5.905, 3.882], [8.037, 9.738, 7.001], [3.549, 3.818, 0.994], [5.744, 5.725, 9.095], [6.921, 2.906, 3.063], [6.26, 0.486, 9.242], [2.851, 3.221, 5.965], [5.514, 6.714, 6.264], [9.791, 4.335, 6.514], [0.149, 1.073, 0.508], [10.363, 9.016, 2.039], [6.4, 5.074, 1.159], [9.689, 2.824, 2.491], [9.648, 8.651, 9.131], [0.272, 0.216, 8.278], [10.189, 3.143, 9.21], [1.88, 8.223, 9.147], [4.378, 3.085, 8.77], [3.102, 1.068, 1.818], [4.482, 1.478, 4.341], [10.127, 6.749, 4.753], [2.697, 0.418, 6.386], [8.197, 6.638, 7.572], [4.47, 9.417, 0.138], [7.28, 3.63, 7.926], [5.672, 1.232, 7.008]], "Zr": [[0.504, 5.848, 1.037], [7.145, 7.79, 0.835], [0.708, 5.878, 8.353], [3.744, 6.757, 0.426], [1.231, 4.184, 3.583]]}}, "structure_relaxed_by_dft": {"cubic_cell_side_angstrom": 10.621, "positions_angstrom": {"N": [[0.592, 6.223, 3.535], [7.03, 3.424, 1.352], [5.063, 8.146, 1.095], [6.791, 6.038, 10.352], [9.464, 2.125, 0.971], [4.678, 5.021, 1.209], [4.419, 0.684, 5.932], [2.294, 9.561, 5.601], [6.802, 0.099, 7.641], [1.908, 1.807, 5.65], [8.372, 3.102, 9.196], [5.8, 4.062, 8.758], [0.163, 1.502, 9.487], [5.007, 1.495, 8.619], [1.168, 8.947, 3.018], [0.105, 3.931, 7.795], [9.519, 6.948, 8.558], [10.461, 0.247, 4.62], [7.079, 6.215, 2.231], [10.213, 8.399, 5.083], [4.173, 3.079, 4.849], [8.169, 4.892, 7.036], [0.6, 9.291, 9.354], [1.973, 7.487, 7.55], [9.414, 9.842, 7.901], [1.593, 6.72, 10.057], [6.45, 2.732, 6.548], [6.587, 4.26, 4.079]], "O": [[3.411, 3.401, 10.048], [9.994, 4.405, 2.378], [2.097, 4.341, 1.656], [3.886, 2.475, 1.809], [2.402, 6.874, 1.944], [7.849, 8.053, 6.815], [10.072, 7.557, 1.3], [0.042, 4.426, 10.203], [5.916, 1.658, 3.542], [10.325, 10.241, 1.04], [8.4, 2.341, 3.39], [7.115, 1.102, 10.455], [2.001, 4.475, 5.419], [10.422, 5.819, 6.093], [0.456, 2.384, 3.224], [8.915, 9.265, 2.922], [8.639, 6.179, 4.395], [3.385, 0.677, 3.389], [6.397, 6.561, 7.76], [2.715, 7.245, 4.698], [3.275, 8.741, 9.853], [10.047, 3.214, 5.323], [8.382, 8.707, 10.181], [3.929, 0.078, 0.869], [1.993, 0.241, 7.828], [1.629, 1.251, 1.21], [10.328, 1.309, 7.041], [5.016, 5.162, 6.177], [7.922, 10.118, 5.376], [3.372, 3.332, 7.491], [4.233, 6.218, 9.14], [6.288, 6.896, 4.86], [4.432, 7.861, 6.496], [5.727, 9.693, 9.816]], "Si": [[1.829, 7.381, 3.341], [2.815, 8.003, 6.173], [7.952, 2.469, 0.163], [5.612, 3.824, 5.427], [0.913, 9.528, 4.635], [0.172, 1.675, 5.554], [9.185, 9.698, 4.494], [7.142, 5.894, 3.861], [8.017, 9.717, 6.982], [3.545, 3.812, 1.007], [5.731, 5.711, 9.082], [6.911, 2.893, 3.053], [6.253, 0.474, 9.233], [2.845, 3.215, 5.957], [5.501, 6.703, 6.248], [9.766, 4.336, 6.499], [0.153, 1.069, 0.5], [10.327, 8.992, 2.024], [6.396, 5.065, 1.146], [9.672, 2.808, 2.496], [9.629, 8.636, 9.101], [0.276, 0.225, 8.258], [10.173, 3.14, 9.191], [1.875, 8.218, 9.136], [4.366, 3.072, 8.767], [3.101, 1.057, 1.82], [4.475, 1.463, 4.335], [10.097, 6.735, 4.733], [2.693, 0.417, 6.366], [8.181, 6.618, 7.564], [4.468, 9.394, 0.146], [7.259, 3.614, 7.912], [5.66, 1.225, 7.0]], "Zr": [[0.482, 5.83, 1.045], [7.129, 7.789, 0.83], [0.722, 5.869, 8.337], [3.721, 6.737, 0.422], [1.238, 4.184, 3.59]]}}, "run_times": ["melt and quench on the learned potential PET-MAD-S 1.6 (with VASP's single points, to correct its pressure), 6 runs (100 atoms): 5,027 to 7,615 s each on 4 vCPUs (AMD EPYC).", "r²SCAN+rVV10 relaxation in VASP, 6 runs (100 atoms): 261 to 478 s each on 16 vCPUs (AMD EPYC, Intel Xeon).", "r²SCAN response to a field in VASP, 4 runs (100 atoms): 1,221 to 2,014 s each on 16 vCPUs (AMD EPYC).", "r²SCAN+rVV10 force constants in VASP, 4 runs (100 atoms): 396 to 745 s each on 16 vCPUs (AMD EPYC).", "r²SCAN+rVV10 elastic constants in VASP, 6 runs (100 atoms): 489 to 1,071 s each on 16 vCPUs (AMD EPYC, Intel Xeon).", "HSE06 levels in VASP, 4 runs (100 atoms): 92 to 197 s each on 16 vCPUs (AMD EPYC, Intel Xeon).", "r²SCAN optical spectrum in VASP, 4 runs (100 atoms): 380 to 681 s each on 16 vCPUs (AMD EPYC, Intel Xeon)."]}